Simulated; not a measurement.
{"formula": "FeI2F2", "space_group": "Cmmm", "property": "electric field gradients and quadrupole couplings", "method": {"name": "r²SCAN+U+rVV10 (U = 2.5 eV on Fe)", "program": "dft", "known_error": "In our tests on 74 crystals, none a known magnet or with a U, 83 quadrupole couplings lay typically 10% from the measured ones, but small ones can be far off, and in four salts with nearly degenerate d orbitals Fe's Mössbauer splittings were mostly 1.6 to 3 times too large."}, "notes": ["The gradients are for atoms at rest. Vzz is the tensor's principal value of largest size. A coupling is the size of eQVzz/h, for the isotope's tabulated quadrupole moment Q (Stone, IAEA, INDC(NDS)-0833, 2021).", "Spin–orbit coupling is left out, which can move the gradients at and beside I. In our tests it moved some heavy elements' by next to nothing, and Bi's in Bi₂Se₃ by over half.", "The gradients are those of the magnetic state, whose order, uneven filling of the orbitals or slight distortion can give a site a gradient or an asymmetry that the structure's symmetry forbids. Where it makes a site's atoms differ, the largest is given. An NQR line leaves out the hyperfine field of that order, which would split it.", "The remaining notes are on the crystal's structure and ground state.", "r²SCAN+U+rVV10 can choose the wrong magnetic order, or give one to a crystal that really has none."], "caution": "Some of these results are doubtful; see the notes after them.", "structure": {"cell": {"a": 6.517, "b": 8.27, "c": 4.103}, "sites": [["Fe", "2a", 0, 0, 0], ["I", "4j", 0, 0.2464, 0.5], ["F", "4g", 0.2765, 0, 0]], "relaxed_in": "r²SCAN+U+rVV10 (U = 2.5 eV on Fe)", "starting_structure": "a calculated one from the Open Quantum Materials Database"}, "values": {"sites": {"Fe": {"Vzz_1e21_V_per_m2": -15.8, "asymmetry": 0.01}, "I": {"Vzz_1e21_V_per_m2": 43.9, "asymmetry": 0.09, "Vzz_axis": "along a", "isotope": "127I", "quadrupole_coupling_size_MHz": 730, "highest_NQR_line_MHz": 218}, "F": {"Vzz_1e21_V_per_m2": 6.36, "asymmetry": 0.01}}}, "ground_state": {"method": "r²SCAN+U+rVV10", "program": "dft", "energy_above_hull_meV_per_atom": 315, "magnetic_order": "antiferromagnetic", "kind_of_order_is_decided_in_this_method": false}, "notes_on_the_results": {"notes": ["By Löwdin's projections, I's p orbital along the axis of Vzz holds 1.49 electrons, and the two across it 1.77 each on average. These counts move charge from anions to cations, so they compare only between sites with like neighbours, and to about 0.03 electron. In our tests such counts followed large changes of a gradient, but not always those of about 10%.", "At Fe and F, a coarser mesh of k-points may change the gradient by up to a quarter, or by 0.04 × 10²¹ V/m² where it is small.", "The remaining notes are on the crystal's structure and ground state.", "The crystal's relaxation began in space group Immm with 10 atoms in the primitive cell, and ended within 0.03 Å of the higher symmetry of space group Cmmm.", "The magnetic order is undecided, since the states that were compared may fill their orbitals differently.", "An earlier run with moments ended about 12 meV per atom below the ground state that is given, in a state of the electrons that the final runs didn't find again. So the crystal's energy is probably too high by about that, and the differences between its magnetic orders are in doubt.", "The electrons with a U may settle in several states, and this is the lowest that a search found in this cell.", "The crystal comes out as a metal with its U, which suits insulators: a U favours moments, and an order of charges or orbitals that would open a gap can be missed."]}, "run_times": {"this_property": ["r²SCAN+U+rVV10 single point with electric field gradients, 2 runs (20 atoms, spin-polarised): 94 s (200 k-points) and 1.7 min (400 k-points) on 16 vCPUs (Intel Xeon).", "r²SCAN+U+rVV10 single point (20 atoms, 192 k-points, spin-polarised): 70 s on 16 vCPUs (Intel Xeon).", "Together these used 71 vCPU-minutes."]}}